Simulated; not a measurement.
{"series": "Capture at the levels of Mg_Ga–v_N in wurtzite GaN", "what_changes": "the charge", "about": "These values are gathered from the members' own records, and the series may have further members that aren't given here. A pair of members is compared in the methods that have both. The methods disagree on it if two put it in opposite orders, each by more than any stated margin, and it's otherwise too close to tell if one is within that margin. Signs are counted likewise. A percentage is null where the mean size is within the margin. Agreement between methods doesn't show that they're right.", "quantities": [{"quantity": "the level above the valence band, in eV", "methods_and_checks": ["DFT, in supercells of 120 to 224 sites, with the screened hybrid HSE06, r²SCAN with 1/ε∞ of exact exchange (DD-r²SCAN), the middle-range hybrid HISS and plain r²SCAN. Each has its own band edges and its own curves, along the line between the two charges' minima. A small v is a vacancy. HSE06's levels passed their lab check, missing 55 measured ones, mostly in Si, Ge and GaN, by 0.13 eV on average (10% of the gap), while HISS's and r²SCAN's failed it. HSE06's differences within a host missed by 0.14 eV, nearly their own mean size, its only three in oxides were about 0.4 eV too shallow, and no gate oxide or silicon nitride was checked."], "members": [{"member": "(+2/+1)", "note": "+1 is never the stable charge.", "HSE06": 0.83, "DD-r²SCAN": 1.03, "HISS": 1.27, "r²SCAN": 0.22}, {"member": "(+1/0)", "note": "+1 is never the stable charge.", "DD-r²SCAN": 1.06, "HISS": 1.25, "r²SCAN": 0.25}]}, {"quantity": "the mean of the two charges' relaxation energies, in eV", "methods_and_checks": ["DFT, in supercells of 120 to 224 sites, with the screened hybrid HSE06, r²SCAN with 1/ε∞ of exact exchange (DD-r²SCAN), the middle-range hybrid HISS and plain r²SCAN. Each has its own band edges and its own curves, along the line between the two charges' minima. A small v is a vacancy. These missed their lab check: 20 in HSE06, mostly in GaN, were too large by 0.17 eV on average (53% of their mean), as an offset and not a factor, though changes within a host were good to 28%."], "members": [{"member": "(+2/+1)", "note": "+1 is never the stable charge.", "HSE06": 0.92, "DD-r²SCAN": 0.94, "r²SCAN": 0.83}, {"member": "(+1/0)", "note": "+1 is never the stable charge. r²SCAN's rests on an extended curve.", "HSE06": 0.9, "DD-r²SCAN": 0.93, "HISS": 1.02}]}, {"quantity": "the classical barrier to capturing an electron, in eV, where the level is in the gap and the curves give one under 2.5", "methods_and_checks": ["DFT, in supercells of 120 to 224 sites, with the screened hybrid HSE06, r²SCAN with 1/ε∞ of exact exchange (DD-r²SCAN), the middle-range hybrid HISS and plain r²SCAN. Each has its own band edges and its own curves, along the line between the two charges' minima. A small v is a vacancy. These missed their lab check: half of 16 in HSE06 were 0.12 to 2.3 eV where the measured activation energy is under 0.09, so a high one doesn't show that the real capture is slow."], "members": [{"member": "(+2/+1)", "note": "+1 is never the stable charge. HSE06's, HISS's and r²SCAN's rest on an extended curve."}, {"member": "(+1/0)", "note": "+1 is never the stable charge."}]}, {"quantity": "the classical barrier to capturing a hole, in eV, where the level is in the gap and the curves give one under 2.5", "methods_and_checks": ["DFT, in supercells of 120 to 224 sites, with the screened hybrid HSE06, r²SCAN with 1/ε∞ of exact exchange (DD-r²SCAN), the middle-range hybrid HISS and plain r²SCAN. Each has its own band edges and its own curves, along the line between the two charges' minima. A small v is a vacancy. These missed their lab check: half of 16 in HSE06 were 0.12 to 2.3 eV where the measured activation energy is under 0.09, so a high one doesn't show that the real capture is slow."], "members": [{"member": "(+2/+1)", "note": "+1 is never the stable charge.", "HSE06": 0.0, "DD-r²SCAN": 0.01, "HISS": 0.03}, {"member": "(+1/0)", "note": "+1 is never the stable charge. DD-r²SCAN's and HISS's rest on an extended curve.", "HSE06": 0.0, "DD-r²SCAN": 0.01, "HISS": 0.02, "r²SCAN": 0.09}]}]}